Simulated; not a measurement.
{"material": "amorphous Ta₅₉Ga₂₉Hf₁₂ oxide", "family": "optical oxide films and glasses", "design": {"base": "Ta", "second": "Hf", "second_percent": 12, "third": "Ga", "third_percent": 29, "fourth": null, "fourth_percent": 0}, "nominal_atomic_percent": {"Ga": 9.21, "Hf": 3.81, "O": 68.25, "Ta": 18.73}, "method": "One cell of this glass, which learned potentials quenched from the melt and DFT then relaxed. One cell's values scatter about the glass's. Springs kept the hot anions from pairing. So fast a quench leaves more disorder than a real glass has, and the composition may really crystallise or unmix. VASP then calculated the cells in r²SCAN+rVV10 at one k-point, without spin. A cell counts as relaxed if no force is over 0.15 eV/Å. A learned potential proposes how the ions follow a strain or a field, and directions in which it slides are pinned. That can leave one cell's modulus a fifth too high. The moduli are Voigt's averages, an upper bound. Neighbours are counted within 1.32 times the cation's usual distance to its three nearest anions, and their means are over the cations. The mean bond length averages each kind of bond's median. The formation energy is from the elements' crystals and molecules, whose runs had their own cutoff and k-meshes, with no correction. The electrons' responses are plain r²SCAN's. The spectrum is of independent electrons on a finer mesh, with the empty bands raised by HSE06's shift. Tauc's line is fitted where α is 30,000 to 200,000 per cm, and no gap is given where it ends well below the cells' lowest transitions. The index is at 633 nm, from ε∞ in a finite field, with that spectrum's dispersion.", "check_against_measurements": {"summary": "Against measurements on dense films and bulk glasses of oxides and oxynitrides, this method's mean error, and its root-mean-square error in a change, were: density 1% low and 5% (45 cases); Young's modulus 18% low and 21% (29 cases); index 1% high and 3% (34 cases); dielectric constant κ 3% low and 37% (76 cases); Tauc gap 13% low and 23% (31 cases, and 1 with no value). Over amorphous materials of all sorts, they were 1% high and 2% for 50 bond lengths, and 1% high and 13% for 53 coordination numbers. No formation energy or thermal conductivity was compared.", "properties": {"density": {"bar": "met", "least_change_taken_as_resolved": "12%"}, "Young's modulus": {"bar": "missed, with an error in a change of 21% (23% among films), against a bar of 11% and 64% for predicting no change", "least_change_taken_as_resolved": "26%"}, "refractive index": {"bar": "missed, with an error in a change of 4.1% among films, against a bar of 3.5% and 19% for predicting no change", "least_change_taken_as_resolved": "7%"}, "dielectric constant κ": {"bar": "missed, with an error in a change of 37% (45% among films), against a bar of 15% and 90% for predicting no change", "least_change_taken_as_resolved": "57%"}, "Tauc gap": {"bar": "missed, with an error in a change of 23%, against a bar of 9% and 39% for predicting no change", "least_change_taken_as_resolved": "26%"}, "mean bond length": {"bar": "missed, with an error in a change of 2.7% among films, against a bar of 2% and 22% for predicting no change", "least_change_taken_as_resolved": "4%"}, "mean coordination number": {"bar": "missed, with an error in a change of 13% (15% among films), against a bar of 10% and 69% for predicting no change", "least_change_taken_as_resolved": "17%"}}}, "atoms_in_the_cell": {"Ga": 9, "Hf": 4, "O": 69, "Ta": 19}, "density_g_per_cm3": 7.237, "youngs_modulus_gpa": 94.062, "mean_coordination": 5.438, "mean_bond_length_angstrom": 1.966, "formation_energy_ev_per_atom": -2.844, "static_dielectric_constant": 19.678, "refractive_index": 2.029, "tauc_gap_ev": 4.708, "bulk_modulus_gpa": 60.805, "shear_modulus_gpa": 37.862, "electronic_dielectric_constant": 3.97, "hse06_gap_between_levels_at_gamma_ev": 4.615, "failures": [], "structure_from_the_learned_potential": {"cubic_cell_side_angstrom": 11.177, "positions_angstrom": {"Ga": [[2.244, 6.452, 10.812], [8.715, 7.14, 0.366], [2.188, 0.633, 4.737], [3.278, 9.046, 8.8], [7.246, 8.739, 7.03], [1.492, 2.406, 2.622], [1.499, 10.931, 7.47], [6.341, 2.657, 9.62], [10.691, 2.021, 6.645]], "Hf": [[7.345, 0.603, 6.98], [4.532, 9.195, 5.694], [6.839, 8.377, 3.362], [0.933, 4.651, 4.78]], "O": [[10.988, 9.088, 6.415], [7.341, 1.515, 5.157], [7.145, 4.029, 8.676], [5.086, 1.747, 10.829], [5.978, 1.244, 8.424], [1.299, 0.585, 3.023], [5.633, 10.929, 5.86], [8.774, 8.406, 3.91], [9.305, 0.41, 9.991], [2.738, 10.078, 5.11], [3.001, 4.831, 11.077], [2.966, 4.735, 3.591], [7.189, 7.607, 1.439], [6.415, 8.244, 5.503], [0.28, 3.73, 2.773], [10.818, 5.865, 3.608], [9.081, 1.398, 7.168], [7.179, 7.214, 8.12], [0.137, 2.381, 8.381], [6.455, 10.356, 3.377], [10.899, 3.529, 5.7], [3.018, 2.54, 1.716], [9.062, 8.81, 10.829], [2.627, 1.946, 10.192], [10.164, 11.051, 3.945], [11.077, 9.139, 1.695], [0.356, 0.802, 0.617], [5.388, 4.024, 1.001], [3.31, 7.508, 5.761], [8.576, 6.107, 10.029], [6.35, 8.779, 10.151], [7.035, 11.128, 0.251], [7.694, 2.576, 10.836], [6.766, 6.196, 3.462], [4.702, 5.953, 8.048], [8.549, 4.315, 3.939], [5.849, 6.166, 10.674], [0.763, 6.423, 6.035], [4.5, 3.381, 9.174], [1.68, 7.116, 1.238], [4.563, 6.355, 2.154], [1.952, 7.093, 3.785], [7.616, 5.305, 6.361], [4.905, 5.433, 5.05], [6.526, 1.651, 2.403], [2.66, 4.489, 6.051], [0.666, 6.002, 9.99], [2.047, 2.605, 4.48], [0.245, 8.608, 4.099], [0.749, 0.669, 6.068], [3.715, 10.463, 9.837], [4.882, 8.735, 7.78], [7.503, 10.103, 8.301], [4.724, 8.306, 3.77], [4.671, 3.189, 6.547], [9.233, 2.764, 1.851], [2.04, 4.323, 8.512], [7.986, 5.047, 1.402], [5.783, 3.334, 4.144], [0.716, 11.053, 9.11], [2.036, 9.124, 7.493], [4.11, 1.409, 4.356], [8.34, 10.019, 6.071], [9.152, 0.109, 1.596], [11.027, 3.219, 10.642], [9.978, 4.833, 8.102], [3.502, 7.568, 9.897], [10.091, 6.443, 1.421], [3.109, 0.742, 7.594]], "Ta": [[3.803, 6.561, 3.903], [1.391, 8.081, 5.673], [6.865, 4.838, 4.739], [0.28, 4.345, 9.211], [3.979, 1.013, 9.242], [9.814, 9.563, 4.977], [7.89, 10.072, 10.202], [6.168, 5.695, 1.331], [10.895, 10.936, 2.095], [3.757, 4.409, 7.724], [3.779, 3.174, 0.174], [5.989, 0.868, 4.108], [5.494, 7.366, 9.273], [3.895, 3.44, 4.788], [0.348, 7.366, 2.473], [7.88, 1.532, 1.157], [9.604, 4.54, 2.426], [10.987, 1.227, 9.98], [8.198, 5.436, 8.328]]}}, "structure_relaxed_by_dft": {"cubic_cell_side_angstrom": 11.052, "positions_angstrom": {"Ga": [[2.232, 6.441, 10.728], [8.668, 7.053, 0.308], [2.119, 0.6, 4.772], [3.241, 8.972, 8.771], [7.252, 8.681, 6.972], [1.337, 2.183, 2.441], [1.207, 10.55, 7.334], [6.137, 2.664, 9.465], [10.515, 2.05, 6.634]], "Hf": [[7.21, 0.665, 6.915], [4.495, 9.104, 5.67], [6.766, 8.268, 3.331], [0.911, 4.558, 4.689]], "O": [[10.911, 9.109, 6.415], [7.303, 1.552, 5.093], [6.965, 3.955, 8.42], [4.893, 1.711, 10.675], [5.756, 1.216, 8.29], [1.269, 0.413, 3.087], [5.585, 10.833, 5.772], [8.708, 8.287, 3.924], [9.364, 0.628, 10.028], [2.637, 9.903, 5.198], [2.81, 4.754, 11.001], [3.056, 4.622, 3.426], [7.175, 7.504, 1.422], [6.381, 8.169, 5.468], [0.349, 3.687, 2.713], [10.611, 5.765, 3.596], [8.894, 1.521, 7.231], [7.18, 7.163, 8.035], [0.206, 2.475, 8.313], [6.462, 10.241, 3.315], [10.708, 3.492, 5.594], [2.958, 2.358, 1.709], [9.102, 8.68, 10.627], [2.356, 1.892, 10.036], [9.905, 10.982, 3.826], [10.957, 8.975, 1.65], [0.417, 1.03, 0.837], [5.236, 3.965, 1.039], [3.309, 7.369, 5.744], [8.526, 5.929, 9.914], [6.438, 8.702, 10.062], [6.903, 0.014, 0.09], [7.502, 2.675, 10.66], [6.724, 6.075, 3.423], [4.739, 5.941, 7.946], [8.478, 4.113, 3.838], [5.838, 6.049, 10.535], [0.651, 6.302, 6.076], [4.303, 3.372, 9.073], [1.742, 7.05, 1.327], [4.548, 6.366, 2.126], [1.88, 6.849, 3.861], [7.628, 5.3, 6.211], [4.905, 5.316, 5.037], [6.566, 1.621, 2.3], [2.627, 4.51, 5.893], [0.629, 6.185, 9.849], [1.98, 2.537, 4.43], [0.274, 8.515, 4.108], [0.584, 0.639, 6.007], [3.638, 10.383, 9.82], [4.848, 8.716, 7.737], [7.538, 10.068, 8.251], [4.665, 8.222, 3.768], [4.54, 3.072, 6.47], [9.271, 2.637, 1.734], [2.015, 4.501, 8.357], [7.904, 4.918, 1.37], [5.702, 3.198, 4.039], [0.666, 10.919, 9.047], [1.939, 8.8, 7.55], [4.048, 1.301, 4.26], [8.268, 10.006, 6.008], [9.025, 10.983, 1.397], [10.983, 3.391, 10.578], [9.878, 4.799, 7.913], [3.548, 7.514, 9.885], [10.037, 6.306, 1.363], [2.907, 0.533, 7.467]], "Ta": [[3.79, 6.43, 3.903], [1.388, 7.901, 5.704], [6.85, 4.689, 4.659], [0.278, 4.5, 9.107], [3.791, 1.0, 9.05], [9.722, 9.507, 4.923], [8.053, 10.097, 10.096], [6.114, 5.616, 1.315], [10.735, 10.759, 2.076], [3.729, 4.456, 7.564], [3.671, 3.128, 0.214], [5.963, 0.894, 4.007], [5.506, 7.364, 9.226], [3.825, 3.317, 4.676], [0.349, 7.246, 2.494], [7.859, 1.525, 0.995], [9.546, 4.439, 2.337], [0.105, 1.395, 9.943], [8.091, 5.35, 8.188]]}}, "run_times": ["melt and quench on the learned potential PET-MAD-S 1.6 (with VASP's single points, to correct its pressure), 5 runs (98 to 101 atoms): 4,827 to 8,355 s each on 4 vCPUs (Intel Xeon).", "r²SCAN+rVV10 relaxation in VASP, 6 runs (98 to 101 atoms): 719 to 5,386 s each on 16 vCPUs (AMD EPYC, Intel Xeon).", "r²SCAN response to a field in VASP, 4 runs (98 to 101 atoms): 1,887 to 3,033 s each on 16 vCPUs (AMD EPYC, Intel Xeon).", "r²SCAN response to a field in VASP (again, by damped steps, as the Born charges had missed their sum rule) (101 atoms): 4,627 s on 16 vCPUs (AMD EPYC).", "r²SCAN+rVV10 force constants in VASP, 4 runs (98 to 101 atoms): 1,134 to 1,720 s each on 16 vCPUs (AMD EPYC, Intel Xeon).", "r²SCAN+rVV10 elastic constants in VASP, 6 runs (98 to 101 atoms): 1,831 to 3,025 s each on 16 vCPUs (AMD EPYC, Intel Xeon).", "HSE06 levels in VASP, 4 runs (98 to 101 atoms): 294 to 476 s each on 16 vCPUs (AMD EPYC, Intel Xeon).", "r²SCAN optical spectrum in VASP, 4 runs (98 to 101 atoms): 563 to 952 s each on 16 vCPUs (AMD EPYC, Intel Xeon).", "melt and quench on the learned potential PET-MAD-S 1.6 (100 atoms): 7,880 s on 4 vCPUs (AMD EPYC)."]}